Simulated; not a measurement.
{"formula": "Mg3In", "space_group": "Pm-3m", "property": "electric field gradients and quadrupole couplings", "method": {"name": "r²SCAN", "program": "dft", "known_error": "In our tests on 74 crystals, 83 quadrupole couplings of various elements lay typically 10% from the measured ones, and within 25% four times in five, though small ones can be far off."}, "notes": ["The gradients are for atoms at rest. Vzz is the tensor's principal value of largest size. A coupling is the size of eQVzz/h, for the isotope's tabulated quadrupole moment Q (Stone, IAEA, INDC(NDS)-0833, 2021).", "Spin–orbit coupling is left out, which can move the gradients at and beside In. In our tests it moved some heavy elements' by next to nothing, and Bi's in Bi₂Se₃ by over half."], "values": {"sites": {"Mg": {"Vzz_1e21_V_per_m2": -0.15, "asymmetry": 0.0, "Vzz_axis": "along ⟨100⟩", "isotope": "25Mg", "quadrupole_coupling_size_MHz": 0.729, "highest_NQR_line_MHz": 0.219}, "In": {"Vzz_1e21_V_per_m2": 0.0}}}, "structure": {"cell": {"a": 4.464}, "sites": [["Mg", "3c", 0, 0.5, 0.5], ["In", "1a", 0, 0, 0]], "relaxed_in": "r²SCAN", "starting_structure": "a calculated one from the Materials Project"}, "ground_state": {"method": "r²SCAN", "program": "dft", "energy_above_hull_meV_per_atom": 0, "magnetic_order": "none"}, "run_times": {"this_property": ["r²SCAN single point with electric field gradients, 2 runs (4 atoms): 15 s (4,394 k-points) and 26 s (11,664 k-points) on 4 vCPUs (Intel Xeon)."]}}